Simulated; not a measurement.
{"title": "The residual resistivity of Mo3Si (A15) with vacancies on sites of Mo, 3.1 for each 100 of all its sites, which is 4% of its Mo sites", "composition, at.%": {"Si": 25.8, "Mo": 74.2}, "the perfect crystal": "Mo3Si (A15), Pm-3n (223)", "series": ["The residual resistivity of Mo3Si (A15) with vacancies on sites of Mo", "The residual resistivity of Mo3Si (A15) with defects, about 3 for each 100 of all the crystal's sites", "The residual resistivity of silicides with vacancies on sites of the other element, about 3 for each 100 of all the crystal's sites"], "method": "The Kubo–Greenwood formula, summed by our own script on the levels and velocities of plane-wave PAW DFT in VASP 6.6.1, in r²SCAN, PBEsol and LDA, all on structures that PBEsol relaxed at 400 eV on 2×2×2 k-points. Each method has one self-consistent run on each cell, on 8 other inequivalent k-points, at 400 eV, with a Gaussian smearing of 0.1 eV and the PBE PAW datasets Si and Mo. The runs have no spin, and no moments were tried. A periodic cell conducts perfectly by itself, so each one's conductivity, as a mean over directions, was summed with an added scattering rate η of 0.1 to 0.5 eV (a Lorentzian's half width), and fitted to 1/(ρ + aη) + cη. The result is the cells' mean ρ, and the extrapolation is our own. The atoms are at rest, so it leaves out phonons, as well as grain boundaries, surfaces, spin–orbit coupling and localisation beyond the cell.", "structures found by": "Three supercells of different shapes each had 48 Si and 144 Mo sites. In each, 6 random Mo atoms were taken out. Each cell was shaken and relaxed on the learned potential PET-MAD, and PBEsol then relaxed its atoms and its cell. The disorder is frozen in, and wasn't annealed. We didn't calculate whether the crystal would hold so much, or would hold it in this form, so a real film may instead have other defects, clusters or a second phase.", "our tests": "We compared about 680 of our results with about 3 defects for each 100 sites, in PBEsol, with the dilute limit by another method and program, which they needn't match exactly. In hosts with ample carriers, about 530 defects with no spin gave a median of 0.99 times that limit, with four fifths between 0.78 and 1.22 times, and all between 0.3 and 2.5. Another 70 weak scatterers, whose limit is under 5 µΩ·cm, gave 0.8 to 2.3 times, and 34 that were run with spin 0.2 to 1.9. In semimetals and other hosts with few carriers, 46 gave 0.1 to 3.3 times. That leaves out the cases that we call unresolved and ten whose guests lay in another place, and no larger amount was compared. The functionals share these errors, so their spread is no bound on them.", "lab check": "This method narrowly passed its lab check on crystals. r²SCAN (or PBEsol, for three with moments) was off by a factor of 1.32 on average, where our limit for passing is 1.35, against the measured residual resistivities of 21 crystals with 2 to 26% of vacancies or solutes. It gave 0.6 to 1.3 times the measured value, but 3.5 times for one nitride whose perfect crystal is unstable. It put in the right order all ten pairs that differ only in amount, and whose measured values differ by over 20%. None had interstitials or exchanged atoms, and none was of NiAl, TiN, Ru, Mo, Rh or Ir.", "results": {"r²SCAN": {"the residual resistivity, in µΩ·cm": 65.4, "the same from each cell alone, µΩ·cm": [59.6, 65.1, 71.4], "the same from η of 0.2 to 0.6 eV, µΩ·cm": 68.7, "the same for the perfect crystal, which should give zero, µΩ·cm": 2.9, "states at the Fermi level, per eV and atom": 0.47, "the perfect crystal's states there": 0.41}, "PBEsol": {"the residual resistivity, in µΩ·cm": 64.3, "the same from each cell alone, µΩ·cm": [59.4, 65.0, 68.4], "the same from η of 0.2 to 0.6 eV, µΩ·cm": 67.6, "the same for the perfect crystal, which should give zero, µΩ·cm": 3.2, "states at the Fermi level, per eV and atom": 0.5, "the perfect crystal's states there": 0.43}, "LDA": {"the residual resistivity, in µΩ·cm": 63.7, "the same from each cell alone, µΩ·cm": [59.2, 64.7, 67.4], "the same from η of 0.2 to 0.6 eV, µΩ·cm": 67.0, "the same for the perfect crystal, which should give zero, µΩ·cm": 3.2, "states at the Fermi level, per eV and atom": 0.5, "the perfect crystal's states there": 0.43}}, "the methods' range, as % of their mean": 3, "the resistivity over the number of defects for each 100 of all the sites, µΩ·cm": {"r²SCAN": 21, "PBEsol": 21, "LDA": 20}, "the relaxed cells, in PBEsol": {"density, g/cm³": 8.97, "the perfect crystal's density, g/cm³": 9.2, "swelling over the perfect crystal with as many sites, % by volume (unsure by 0.5 points or more)": -1.3, "the largest principal strain of any cell against the perfect crystal, at equal volumes, % (unsure by up to 2 points)": 0.6, "rms move of the atoms from their sites, Å": 0.06, "shortest and typical distance from an atom of the first element to the nearest of the second, Å": {"Si–Si": [4.03, 4.14], "Si–Mo": [2.57, 2.64], "Mo–Mo": [2.38, 2.41]}}, "the first cell": {"vectors, Å": [[0.005, -9.686, -9.661], [-0.003, -9.692, 9.667], [-14.429, 0.002, 0.006]], "atoms, Å": [["Si", -7.21, -12.09, 2.42], ["Si", -9.69, -14.58, -0.02], ["Si", -7.21, -7.27, -2.41], ["Si", -9.63, -9.69, -4.86], ["Si", -7.2, -7.3, 2.42], ["Si", -9.62, -9.71, 0.02], ["Si", -7.23, -16.93, -2.41], ["Si", -9.6, -9.69, 4.82], ["Si", -7.22, -12.11, 7.25], ["Si", -9.62, -14.53, 4.84], ["Si", -7.23, -12.08, -7.23], ["Si", -9.63, -4.84, 0.0], ["Si", -7.23, -12.13, -2.41], ["Si", -9.63, -14.54, -4.8], ["Si", -7.23, -7.28, -7.25], ["Si", -9.65, -9.66, -9.63], ["Si", -2.44, -12.06, 2.43], ["Si", -4.79, -14.53, -0.02], ["Si", -2.38, -7.27, -2.43], ["Si", -4.79, -9.69, -4.84], ["Si", -2.44, -7.32, 2.42], ["Si", -4.76, -9.69, 0.06], ["Si", -2.37, -16.92, -2.39], ["Si", -4.76, -9.69, 4.78], ["Si", -2.38, -2.42, -2.39], ["Si", -4.8, -14.53, 4.84], ["Si", -2.33, -2.42, 2.37], ["Si", -4.8, -4.85, 0.01], ["Si", -2.38, -12.15, -2.43], ["Si", -4.78, -14.54, -4.8], ["Si", -2.32, -7.27, -7.2], ["Si", -4.79, -9.68, -9.64], ["Si", -12.05, -12.1, 2.41], ["Si", -14.4, -14.56, 0.03], ["Si", -12.05, -7.27, -2.42], ["Si", -14.4, -9.7, -4.88], ["Si", -12.05, -7.29, 2.41], ["Si", 0.0, -9.7, 0.01], ["Si", -12.05, -16.92, -2.39], ["Si", -0.01, -9.7, 4.83], ["Si", -12.05, -2.4, -2.38], ["Si", 0.0, -4.87, -4.83], ["Si", -12.06, -2.4, 2.38], ["Si", -14.43, -4.81, 0.03], ["Si", -12.09, -12.19, -2.42], ["Si", -14.38, -14.52, -4.78], ["Si", -12.04, -16.89, 2.41], ["Si", -14.36, -9.66, -9.59], ["Mo", -9.62, -12.13, 1.21], ["Mo", -9.62, -12.11, 3.63], ["Mo", -7.19, -10.91, 0.0], ["Mo", -7.23, -13.33, 0.0], ["Mo", -6.01, -14.55, 2.42], ["Mo", -8.42, -14.53, 2.41], ["Mo", -9.63, -7.27, -3.62], ["Mo", -9.63, -7.28, -1.21], ["Mo", -7.21, -6.05, -4.83], ["Mo", -7.22, -8.48, -4.83], ["Mo", -6.01, -9.7, -2.41], ["Mo", -8.42, -9.69, -2.42], ["Mo", -9.62, -7.28, 1.21], ["Mo", -9.62, -7.28, 3.62], ["Mo", -7.22, -6.05, 0.01], ["Mo", -7.2, -8.48, 0.0], ["Mo", -5.83, -9.69, 2.42], ["Mo", -8.33, -9.69, 2.42], ["Mo", -9.64, -7.28, 6.03], ["Mo", -9.65, -16.96, -1.19], ["Mo", -7.22, -6.06, 4.84], ["Mo", -7.19, -8.47, 4.84], ["Mo", -6.0, -9.68, 7.25], ["Mo", -8.42, -9.68, 7.26], ["Mo", -9.63, -12.1, 6.05], ["Mo", -9.63, -2.41, -1.2], ["Mo", -7.19, -10.9, 4.84], ["Mo", -7.21, -13.33, 4.84], ["Mo", -6.01, -4.84, -2.41], ["Mo", -8.42, -4.84, -2.41], ["Mo", -9.64, -2.42, 1.21], ["Mo", -9.64, -12.11, -6.04], ["Mo", -7.22, -1.2, 0.01], ["Mo", -7.21, -3.63, 0.01], ["Mo", -6.01, -4.83, 2.43], ["Mo", -8.42, -4.85, 2.43], ["Mo", -9.65, -12.11, -3.62], ["Mo", -9.64, -12.13, -1.2], ["Mo", -7.22, -10.9, -4.83], ["Mo", -7.21, -13.32, -4.82], ["Mo", -6.0, -14.53, -2.41], ["Mo", -8.5, -14.54, -2.41], ["Mo", -9.64, -16.95, 1.21], ["Mo", -9.63, -7.25, -6.03], ["Mo", -7.21, -15.75, 0.0], ["Mo", -7.21, -18.16, 0.01], ["Mo", -6.02, -9.68, -7.24], ["Mo", -8.51, -9.68, -7.25], ["Mo", -4.81, -12.12, 1.22], ["Mo", -4.82, -12.12, 3.63], ["Mo", -2.39, -10.9, -0.01], ["Mo", -2.38, -13.32, 0.01], ["Mo", -1.2, -14.51, 2.42], ["Mo", -3.6, -14.54, 2.42], ["Mo", -4.81, -7.27, -3.62], ["Mo", -4.8, -7.27, -1.21], ["Mo", -2.4, -6.06, -4.82], ["Mo", -2.37, -8.48, -4.83], ["Mo", -1.2, -9.7, -2.45], ["Mo", -3.6, -9.7, -2.42], ["Mo", -4.82, -7.27, 1.22], ["Mo", -4.81, -7.26, 3.63], ["Mo", -2.4, -6.06, 0.0], ["Mo", -2.38, -8.49, -0.01], ["Mo", -1.39, -9.69, 2.42], ["Mo", -4.8, -7.26, 6.06], ["Mo", -4.8, -16.95, -1.19], ["Mo", -2.38, -6.06, 4.84], ["Mo", -2.39, -8.48, 4.85], ["Mo", -1.2, -9.67, 7.3], ["Mo", -3.6, -9.68, 7.26], ["Mo", -4.8, -12.11, 6.06], ["Mo", -4.81, -2.41, -1.2], ["Mo", -2.38, -10.89, 4.86], ["Mo", -2.4, -13.32, 4.85], ["Mo", -1.2, -4.84, -2.41], ["Mo", -3.61, -4.84, -2.41], ["Mo", -4.8, -2.41, 1.22], ["Mo", -4.79, -12.11, -6.04], ["Mo", -2.37, -1.21, 0.0], ["Mo", -2.4, -3.63, 0.0], ["Mo", -1.19, -4.86, 2.44], ["Mo", -3.61, -4.84, 2.42], ["Mo", -4.8, -12.12, -3.62], ["Mo", -4.8, -12.12, -1.21], ["Mo", -2.4, -10.91, -4.85], ["Mo", -2.38, -13.32, -4.85], ["Mo", -1.0, -14.54, -2.39], ["Mo", -3.5, -14.53, -2.41], ["Mo", -4.79, -16.96, 1.22], ["Mo", -4.8, -7.27, -6.04], ["Mo", -2.39, -15.75, 0.04], ["Mo", -2.39, -18.16, 0.02], ["Mo", -1.12, -9.68, -7.25], ["Mo", -3.54, -9.69, -7.24], ["Mo", -0.03, -12.11, 1.22], ["Mo", -0.02, -12.12, 3.66], ["Mo", -12.04, -11.0, 0.0], ["Mo", -12.03, -13.45, 0.0], ["Mo", -10.82, -14.51, 2.43], ["Mo", -13.23, -14.51, 2.42], ["Mo", -14.42, -7.28, -3.8], ["Mo", -14.43, -7.27, -1.3], ["Mo", -12.02, -6.05, -4.82], ["Mo", -12.02, -8.47, -4.82], ["Mo", -10.83, -9.71, -2.4], ["Mo", -13.22, -9.72, -2.42], ["Mo", -0.02, -7.27, 1.18], ["Mo", -0.02, -7.28, 3.63], ["Mo", -12.03, -6.07, 0.0], ["Mo", -12.04, -8.51, 0.01], ["Mo", -10.83, -9.7, 2.41], ["Mo", -13.33, -9.7, 2.42], ["Mo", -14.42, -7.25, 6.07], ["Mo", -0.01, -16.98, -1.1], ["Mo", -12.02, -6.05, 4.83], ["Mo", -12.03, -8.48, 4.83], ["Mo", -10.82, -9.67, 7.25], ["Mo", -13.23, -9.66, 7.27], ["Mo", -14.42, -12.11, 6.16], ["Mo", -14.42, -2.39, -1.01], ["Mo", -12.04, -10.9, 4.84], ["Mo", -12.04, -13.32, 4.86], ["Mo", -10.82, -4.84, -2.4], ["Mo", -13.22, -4.84, -2.4], ["Mo", 0.0, -12.11, -6.18], ["Mo", -12.01, -1.11, -0.01], ["Mo", -12.04, -3.61, 0.0], ["Mo", -10.82, -4.85, 2.41], ["Mo", -13.24, -4.85, 2.43], ["Mo", 0.0, -12.1, -3.72], ["Mo", -0.01, -12.14, -1.23], ["Mo", -12.02, -10.89, -4.85], ["Mo", -12.01, -13.33, -4.86], ["Mo", -10.97, -14.52, -2.41], ["Mo", -14.42, -16.96, 1.35], ["Mo", -12.04, -17.98, 0.03], ["Mo", -11.0, -9.65, -7.24]]}, "run_times": ["relaxations with the learned potential PET-MAD, and not DFT, 4 runs (186 to 192 atoms): 20 to 28 s each on 4 vCPUs (Intel Xeon).", "PBEsol relaxation, in VASP, 4 runs (186 to 192 atoms): 660 to 1,939 s each on 32 vCPUs (AMD EPYC).", "r²SCAN single point with optical matrix elements, in VASP, 6 runs (186 to 192 atoms): 1,639 to 3,530 s each on 32 vCPUs (AMD EPYC).", "PBEsol single point with optical matrix elements, in VASP, 6 runs (186 to 192 atoms): 1,193 to 2,003 s each on 32 vCPUs (AMD EPYC, Intel Xeon).", "LDA single point with optical matrix elements, in VASP, 6 runs (186 to 192 atoms): 816 to 1,942 s each on 32 vCPUs (AMD EPYC, Intel Xeon)."]}